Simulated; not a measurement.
{"formula": "MnSc2O4", "space_group": "Fd-3m", "property": "phonon spectrum", "method": {"name": "harmonic phonons by finite displacements in r²SCAN+U", "program": "The DFT code for the forces and phonopy 4.13 for the interpolation, with our own scripts for the force constants and sums", "known_error": "In our tests of r²SCAN on magnetic insulators, mostly with a U, the highest optical frequency at Γ, without any longitudinal shift, was typically 1% from the measured one and at worst 35% (17 crystals), and the entropy, which lacks the spins' part, up to 22% too low (4)."}, "notes": ["The force constants are from frozen waves at 3 distinct wavevectors, on a superlattice that is at least 12 Å across.", "The LO–TO splitting is from Born charges and ε∞ found by perturbation theory with PBEsol+U, on the crystal as relaxed in PBEsol+U, with a U of 3.9 eV on Mn, so the longitudinal modes and the highest frequency are less sure than the rest.", "The optical frequencies at Γ are without the shift of the longitudinal modes.", "The sums over the modes are given whether or not the crystal survives to each temperature, and leave out anharmonicity, thermal expansion and the spins' part.", "An instability between the calculated wavevectors could be missed, as could a weak one to a uniform strain.", "The Debye temperature is that of a Debye spectrum with the same mean frequency, and can lie far from the usual one, which rests on the sound waves.", "The dispersion's lines are in the reciprocal axes of the conventional cell, and run from Γ up to the wave that doubles the primitive cell. A point with * is interpolated, which is least sure for the lowest branches, and can make a real mode imaginary. At ζ = 0 the longitudinal modes have their shift for that direction.", "The remaining notes are on the crystal's structure and ground state.", "In our tests on oxides of divalent Mn or Ni, the gap in r²SCAN with a U was mostly too narrow, by up to 1.8 eV.", "r²SCAN+U can choose the wrong magnetic order, or give one to a crystal that really has none."], "values": {"has_imaginary_modes": false, "highest_frequency_cm-1": 654, "optical_frequencies_at_gamma_cm-1": [129, 129, 129, 183, 183, 183, 189, 189, 189, 265, 265, 323, 323, 323, 347, 347, 347, 360, 360, 360, 381, 381, 381, 383, 383, 437, 437, 437, 445, 445, 488, 488, 488, 510, 558, 558, 558, 573, 629], "highest_longitudinal_frequency_at_gamma_cm-1": 654, "frequencies_at_zone_boundary_cm-1": {"L": [93, 93, 121, 134, 134, 164, 177, 177, 193, 234, 234, 251, 260, 260, 316, 327, 327, 335, 355, 355, 358, 358, 372, 381, 381, 390, 390, 415, 415, 447, 458, 458, 460, 481, 481, 483, 546, 546, 569, 586, 631, 652], "X": [117, 117, 127, 127, 173, 173, 175, 175, 213, 213, 259, 259, 277, 277, 287, 287, 331, 331, 360, 360, 376, 376, 378, 378, 393, 393, 401, 401, 410, 410, 461, 461, 473, 473, 497, 497, 548, 548, 584, 584, 612, 612]}, "dispersion_cm-1": {"(ζ, 0, 0)": {"ζ = 0": [0, 0, 0, 129, 129, 129, 183, 183, 183, 189, 189, 192, 265, 265, 323, 323, 347, 347, 347, 360, 360, 360, 380, 381, 381, 383, 383, 437, 437, 437, 445, 445, 446, 488, 488, 510, 558, 558, 558, 573, 629, 654], "ζ = 1/2*": [80, 80, 133, 133, 137, 160, 165, 179, 179, 200, 213, 213, 250, 284, 327, 327, 347, 347, 353, 361, 361, 361, 377, 377, 378, 388, 390, 412, 436, 446, 446, 457, 461, 479, 479, 479, 556, 556, 568, 590, 623, 638], "ζ = 1": [117, 117, 127, 127, 173, 173, 175, 175, 213, 213, 259, 259, 277, 277, 287, 287, 331, 331, 360, 360, 376, 376, 378, 378, 393, 393, 401, 401, 410, 410, 461, 461, 473, 473, 497, 497, 548, 548, 584, 584, 612, 612]}, "(ζ, ζ, 0)": {"ζ = 0": [0, 0, 0, 129, 129, 129, 183, 183, 183, 189, 189, 192, 265, 265, 323, 323, 347, 347, 347, 360, 360, 360, 380, 381, 381, 383, 383, 437, 437, 437, 445, 445, 446, 488, 488, 510, 558, 558, 558, 573, 629, 654], "ζ = 1/2*": [89, 115, 136, 143, 145, 162, 169, 181, 195, 203, 214, 239, 255, 283, 326, 328, 342, 350, 353, 354, 359, 363, 364, 373, 379, 392, 394, 409, 421, 438, 448, 468, 471, 472, 480, 482, 547, 551, 570, 598, 621, 639], "ζ = 1": [117, 117, 127, 127, 173, 173, 175, 175, 213, 213, 259, 259, 277, 277, 287, 287, 331, 331, 360, 360, 376, 376, 378, 378, 393, 393, 401, 401, 410, 410, 461, 461, 473, 473, 497, 497, 548, 548, 584, 584, 612, 612]}, "(ζ, ζ, ζ)": {"ζ = 0": [0, 0, 0, 129, 129, 129, 183, 183, 183, 189, 189, 192, 265, 265, 323, 323, 347, 347, 347, 360, 360, 360, 380, 381, 381, 383, 383, 437, 437, 437, 445, 445, 446, 488, 488, 510, 558, 558, 558, 573, 629, 654], "ζ = 1/4*": [61, 61, 125, 128, 142, 142, 177, 178, 178, 200, 200, 211, 269, 269, 326, 326, 340, 351, 351, 360, 364, 364, 367, 376, 376, 387, 387, 422, 422, 449, 456, 457, 457, 477, 480, 480, 554, 554, 568, 585, 627, 653], "ζ = 1/2": [93, 93, 121, 134, 134, 164, 177, 177, 193, 234, 234, 251, 260, 260, 316, 327, 327, 335, 355, 355, 358, 358, 372, 381, 381, 390, 390, 415, 415, 447, 458, 458, 460, 481, 481, 483, 546, 546, 569, 586, 631, 652]}}, "density_of_states": {"bin_width_cm-1": 40, "percent_of_modes": [0, 1, 3, 8, 10, 5, 6, 2, 12, 16, 7, 11, 4, 5, 4, 5, 1]}, "mean_frequency_cm-1": 353, "mean_frequency_by_element_cm-1": {"Mn": 189, "Sc": 290, "O": 425}, "debye_temperature_of_the_mean_frequency_K": 677, "widest_gap_cm-1": 34, "branch_groups": [{"branches": 36, "range_cm-1": [0, 510], "kinetic_energy_percent": {"O": 52, "Sc": 32, "Mn": 16}}, {"branches": 6, "range_cm-1": [544, 654], "kinetic_energy_percent": {"O": 88, "Sc": 11}}], "zero_point_energy_meV_per_atom": 65.6, "vibrational_free_energy_meV_per_atom": {"50 K": 66, "100 K": 65, "200 K": 57, "298 K": 43, "600 K": -38, "1000 K": -200}, "vibrational_entropy_J_per_K_mol_atoms": {"50 K": 0.6, "100 K": 3.2, "200 K": 10.6, "298 K": 17.5, "600 K": 32.7, "1000 K": 44.9}, "isochoric_heat_capacity_J_per_K_mol_atoms": {"50 K": 1.8, "100 K": 6.5, "200 K": 15.0, "298 K": 19.3, "600 K": 23.3, "1000 K": 24.3}, "isochoric_specific_heat_at_298_K_J_per_g_K": 0.648, "mean_on_site_force_constant_N_per_m": {"Mn": 136, "Sc": 269, "O": 183}, "rms_displacement_along_one_axis_at_298_K_Å": {"Mn": 0.076, "Sc": 0.068, "O": 0.072}, "rms_displacement_along_one_axis_at_0_K_Å": {"Mn": 0.043, "Sc": 0.041, "O": 0.053}}, "structure": {"origin_choice": 2, "cell": {"a": 8.842}, "sites": [["Mn", "8a", 0.125, 0.125, 0.125], ["Sc", "16d", 0.5, 0.5, 0.5], ["O", "32e", 0.2614, 0.2614, 0.2614]], "relaxed_in": "r²SCAN+U (U = 1.7 eV on Mn)", "starting_structure": "a calculated one from the Open Quantum Materials Database"}, "ground_state": {"method": "r²SCAN+U", "program": "dft", "energy_above_hull_meV_per_atom": 0, "magnetic_order": "antiferromagnetic"}, "notes_on_the_results": {"notes": ["The zone's boundary is listed only where a wave doubles the cell. The softest mode there has 52% of its kinetic energy on Sc, 27% on O and 22% on Mn, and moves the atoms mostly across the wavevector. Sc moves furthest.", "The forces are those of its calculated antiferromagnetic order at 0 K."]}, "run_times": {"this_property": ["r²SCAN+U single point (14 atoms, 4×4×4 k-mesh, spin-polarised): 18 s on 4 vCPUs (AMD EPYC).", "r²SCAN+U single point, 14 runs (spin-polarised): from 11 s (14 atoms, 4×4×4 k-mesh) to 26 s (28 atoms, 32 k-points) on 16 vCPUs (AMD EPYC), summing to 4.5 min.", "PBEsol+U single point, 2 runs (14 atoms, spin-polarised): 11 s (4×4×4 k-mesh) and 14 s (6×6×6 k-mesh) on 4 vCPUs (Intel Xeon).", "PBEsol+U relaxation (14 atoms, 4×4×4 k-mesh, spin-polarised, 5 steps): 13 s on 4 vCPUs (AMD EPYC).", "PBEsol+U single point with band energies, 2 runs (14 atoms, 6×6×6 k-mesh, spin-polarised): 12 s (bands at 9 k-points) and 20 s (bands at 32 k-points) on 4 vCPUs (Intel Xeon).", "PBEsol+U DFPT permittivity and Born charges with their ground state (14 atoms, 4×4×4 k-mesh, 4×4×4 k-mesh for the field's response in a reduced basis, spin-polarised): 2.0 min on 4 vCPUs (AMD EPYC).", "phonopy, phonon spectrum and thermal properties from given force constants (14 atoms): 6 s on 4 vCPUs (Intel Xeon).", "phonopy, phonon density of states from given force constants (14 atoms): 4 s on 4 vCPUs (Intel Xeon).", "phonopy, phonon dispersion from given force constants (14 atoms): 3 s on 4 vCPUs (Intel Xeon).", "Together these used 87 vCPU-minutes."]}}